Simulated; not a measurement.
{"formula": "MnPt6Au", "space_group": "P4/mmm", "property": "plasma frequency and Fermi velocity", "method": {"name": "r²SCAN", "program": "The DFT code and BoltzTraP2 26.3.1", "known_error": "In our tests on 28 metals, its plasma frequencies missed the measured ones by 13% in the median and were mostly too high, most of all in the magnets Fe and FeSn, at 1.7 and 2.6 times the measured."}, "notes": ["BoltzTraP2 interpolated the bands from 3750 irreducible k-points. The sums over the Fermi surface are at 300 K, without spin–orbit coupling. The plasma frequency is Drude's, unscreened. All electrons are taken to have one mean free path λ, which isn't calculated. Correlations that make electrons heavier are left out.", "These are the figures of the magnetic order that is given, and can change much with that order.", "The remaining notes are on the crystal's structure and ground state.", "r²SCAN can give a metal moments that are too large, or that the real one lacks, and can choose the wrong order."], "structure": {"cell": {"a": 3.934, "c": 7.948}, "sites": [["Mn", "1a", 0, 0, 0], ["Pt", "1c", 0.5, 0.5, 0], ["Pt", "1d", 0.5, 0.5, 0.5], ["Pt", "4i", 0, 0.5, 0.2414], ["Au", "1b", 0, 0, 0.5]], "relaxed_in": "r²SCAN", "starting_structure": "a calculated one from the Alexandria database"}, "values": {"plasma_frequency_eV": 4.47, "rms_fermi_velocity_1e5_m_per_s": 3.76, "resistivity_times_mean_free_path_1e-16_ohm_m2": 10.4, "lowest_plasma_frequency_eV": 4.11, "highest_plasma_frequency_eV": 4.64, "resistivity_times_mean_free_path_along_best_axis_1e-16_ohm_m2": 9.81, "resistivity_times_mean_free_path_along_worst_axis_1e-16_ohm_m2": 11.8}, "ground_state": {"method": "r²SCAN", "program": "dft", "energy_above_hull_meV_per_atom": 30, "magnetic_order": "antiferromagnetic"}, "notes_on_the_results": {"notes": ["The plasma frequency is 4.64 eV in the ab plane and 4.11 along c, with a root mean square of 4.47. On their own k-mesh, these sums have 0.83 states per eV and atom at the Fermi level.", "The resistivity times λ is 9.81 × 10⁻¹⁶ Ω m² in the ab plane and 11.8 along c, with a harmonic mean of 10.4."]}, "run_times": {"this_property": ["r²SCAN single point with band energies, 32 runs (16 atoms, 392 k-points, spin-polarised): from 29 s (bands at 44 k-points) to 98 s (bands at 313 k-points) on 16 vCPUs (AMD EPYC), summing to 38 min.", "BoltzTraP2, band interpolation and Boltzmann transport, 5 runs (16 atoms, 28 bands): from 7 s (225 irreducible k-points) to 25 s (1,356 irreducible k-points) on 4 vCPUs (AMD EPYC), summing to 59 s.", "BoltzTraP2, band interpolation and Boltzmann transport (16 atoms, 28 bands, 3,750 irreducible k-points): 1.7 min on 32 vCPUs (AMD EPYC).", "Together these used 11 vCPU-hours."]}}